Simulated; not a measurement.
{"formula": "LaTc4Ge2", "space_group": "Cmmm", "property": "optical response and colour of a metal", "method": {"name": "r²SCAN", "program": "dft", "known_error": "In our tests on 21 metals, its reflectance near 633 nm missed the measured one by 4 percentage points in the median, but by 19 to 28 in copper, TiN and AuAl₂, and in an earlier test by 38 in VN."}, "notes": ["The spectrum is that of independent particles, without local fields or spin–orbit coupling. The free electrons' damping isn't calculated, but taken as 0.1 eV. The transitions between bands are smeared by 0.1 eV, and their lifetimes, which would smooth peaks and dips, are left out.", "A reflectance is a flat surface's at normal incidence, and the colour is that of its mirror reflection in daylight. They and ε are means over polarisations. The film is free-standing and has that mean ε, and the sunlight is AM1.5G. The sphere is far smaller than the wavelength, and a value for a range is a mean over photon energy.", "r²SCAN misplaces the f levels of La, so the transitions from or to them are unreliable.", "The lowest plasmon is taken as the first energy at which ε₁ rises through zero with an ε₂ under 2, or under 5 if that zero is sharp. The strongest peak of energy loss can lie far higher. Over 8 eV ε₁ often grazes zero, so the plasmon can be many eV wide, and another zero could have counted. Its energy hasn't been tested against measurement."], "values": {"unscreened_plasma_energy_of_free_electrons_eV": 2.97, "least_unscreened_plasma_energy_over_polarisations_eV": 1.37, "polarisation_of_plasmon_and_onset": "along a", "lowest_plasmon_eV": 15.05, "interband_onset_eV": null, "reflectance_percent": {"450 nm": 57, "550 nm": 54, "633 nm": 51, "650 nm": 51}, "permittivity_at_633_nm": {"ε1": 20, "ε2": 20}, "interband_ε2": {"0.5 eV": 45, "0.75 eV": 34, "1 eV": 22, "1.25 eV": 15, "1.5 eV": 18, "2 eV": 20, "3 eV": 32, "5 eV": 13}, "colour_CIELAB": {"L*": 78, "a*": 0, "b*": -4, "C*": 4}, "sunlight_absorbed_by_an_opaque_piece_percent": 46, "daylight_through_a_10_nm_film_percent": 15, "width_of_hyperbolic_range_eV": 0.0, "absorption_of_a_small_sphere_in_water_um2_per_um3": {"400 to 700 nm": 6.5, "700 to 1350 nm": 3.9}, "mean_interband_ε2_from_800_to_2500_nm": 25}, "structure": {"cell": {"a": 4.191, "b": 14.357, "c": 4.164}, "sites": [["La", "2a", 0, 0, 0], ["Tc", "4i", 0, 0.2995, 0], ["Tc", "4j", 0, 0.1989, 0.5], ["Ge", "4j", 0, 0.4086, 0.5]], "relaxed_in": "r²SCAN", "starting_structure": "a calculated one from the Open Quantum Materials Database"}, "ground_state": {"method": "r²SCAN", "program": "dft", "energy_above_hull_meV_per_atom": 0, "magnetic_order": "none"}, "notes_on_the_results": {"notes": ["The free electrons' plasma energy is 2.97 eV (3.6 along a, 1.4 along b and 3.4 along c). The plasmon is given for light polarised along a, where the crystal conducts best. That polarisation's ε₁ first rises through zero at 1.11 eV, but with an ε₂ of 23 that is too damped to count as a plasmon. The lowest zero that is sharp, or has little loss, is the plasmon at 15.05 eV.", "Up to 8 eV, the mean ε₂ of the transitions between bands has a local peak of 33 at 2.6 eV. For light polarised along a, the ε₂ of the transitions between bands is already over 1 at 0.3 eV, the lowest energy that is looked at, so no onset is given. A clear window, in which it stays under 1 just above the plasmon, is looked for only where the plasmon lies under 5 eV.", "At 633 nm, depending on the polarisation, it reflects 52% along a, 51% along b and 50% along c, a contrast of 2 points.", "Between 0.5 and 5 eV, a small sphere of it in water absorbs with its most prominent peak at 1.21 eV, where its cross-section for each volume is 5.0 μm² per μm³ and ε is 1.5 + 14i for the polarisation that absorbs most. By 5 eV that cross-section has risen further, to 41. The sphere's plasmon needs ε₁ near −3.5 and a small ε₂.", "From 0.3 eV, the lowest energy that is looked at, to 1.18 eV, ε₁ is negative for one polarisation and positive for another, and that is the widest of several such stretches. But to count as hyperbolic it has to be larger in size than ε₂ in both, and no such range is 0.05 eV wide. Within that stretch it comes nearest at 0.48 eV, where ε is −31 + 55i along a, 14 + 24i along b and −29 + 83i along c."]}, "run_times": {"this_property": ["r²SCAN single point with independent-particle optics (7 atoms, 512 k-points, 256-point k-mesh for the optics, 121 bands, k·p interpolation between the k-points): 3.0 min on 4 vCPUs (Intel Xeon)."]}}